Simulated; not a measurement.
{"subject": "a clean grain boundary", "material": "ZrO2 (monoclinic)", "boundary": "(101) twin boundary", "method": "Plane-wave PAW DFT in our DFT code, at 0 K, without vibrations or spin–orbit coupling. The cell is a periodic bicrystal of 120 atoms, with two equivalent boundaries about 17 Å apart. r²SCAN relaxed its atoms (to 0.01 eV/Å, from a shaken start in place of the program's test for saddles) and its third vector, with the other two held at r²SCAN's bulk lattice. The boundary's energy is the bicrystal's excess over the perfect crystal, on the same k-points in the plane. The work of separation is the energy to part one boundary into two faces in 2 times its repeat, so it has no plastic work and no larger reconstruction. The faces are as the cut leaves them, and may keep part of the boundary. r²SCAN relaxed the faces on a coarser mesh, and their energy is on one as fine as the bicrystal's. The values in HSE06 and PBEsol are single points on r²SCAN's structures, scaled evenly to each method's own bulk volume. The bicrystal's mesh has 12 k-points (8 in HSE06), a Gaussian smearing of 0.01 eV is extrapolated to none, and the smooth cutoff's middle is 540 eV in r²SCAN, 510 eV in HSE06 and 510 eV in PBEsol. The search for lower electronic states was on for these energies.", "search": "Potentials only proposed the structures. 7,972 trials, many with annealing, varied the grains' slide and the boundary's number of atoms, in repeats of up to 2 coincidence cells, at the crystal's own composition. Most ran on the learned potential NEP89, and the learned potential PET-MAD ranked the best. The first two searches, which were independent, ended on the same energy. r²SCAN relaxed 2 candidates, and this is the lowest that ended soundly, or the simplest within 0.003 J/m² plus 0.7% of it. The cut is the weakest that the potential found among 100 flat and wavy ones, with the two weakest compared in r²SCAN.", "lab_check": "Too few measurements could be compared to pass or fail our energies of oxides' boundaries. The mean error of r²SCAN was 0.83 J/m² for 2 loosely measured polycrystals, MgO and Al₂O₃ (45% of their size). Two or three ordered boundaries stood for each.", "our_tests": "These are of samples from all our crystals. Of 62 boundaries searched again, about three times as long and from other seeds, 4 fell by 3 to 5% in energy and no other by over 1%. In 30, grains 1.7 times as thick changed the energy by 1.3% on average (at most 6.5%), and the excess volume by 0.03 Å (10% of its mean). Relaxing 13 again, with no symmetry and the program's own tolerances and test for saddles, left 12 within 0.5%, while one grain of the other transformed. On six, VASP's r²SCAN was within 3% of our DFT code's in the work of separation, and in the energy within 4%, or 0.003 J/m² for a twin of 0.02.", "doubts": ["Its work of separation is an upper bound, as a larger repeat or a further search may find a weaker cut.", "Some of these results are doubtful; see the notes after them."], "geometry": {"relation": "The upper grain is the lower one turned by 180° about the boundary's normal.", "disorientation_deg": 180, "lower_grain's_directions": {"x": "[010]", "y": "[-101]"}, "r²SCAN_lattice_constants_A": [5.153, 5.225, 5.33], "r²SCAN_beta_deg": 99.4, "space_group": "P2₁/c", "in_series": ["twins by 180° about the boundary's normal"]}, "boundary_energy_J_m2": {"r²SCAN": 0.55, "HSE06": 0.546, "PBEsol": 0.538}, "work_of_separation_J_m2": {"r²SCAN": 2.71, "HSE06": 2.47, "PBEsol": 2.55}, "agreement": "The methods agree on the sign of the boundary's energy, and span 2% of r²SCAN's value. The methods agree on the sign of the work of separation, and span 9% of r²SCAN's value.", "r²SCAN_plain_faces": {"about": "r²SCAN relaxed the perfect crystal's slab, 14 Å thick or more and in its smallest repeat, at the flat cut on this plane that the potential found weakest. Where the grains' planes differ, it's the mean of their two slabs. Those faces may be polar, and then lie far above the reconstructed ones that a real crystal would have. The work to those faces is the work of that cleaving less the boundary's energy.", "work_of_cleaving_the_perfect_crystal_J_m2": 3.38, "work_of_separation_to_those_faces_J_m2": 2.84}, "r²SCAN_form": {"about": "A bond joins unlike atoms within 2.83 Å, so any between like atoms go uncounted. An atom is disturbed if its nearest shells, of twelve or more atoms, lie, as a root mean square, over a tenth of the shortest bond from their places in either grain. A hole's radius is the distance from its middle to the nearest nucleus. Counts are for one boundary.", "excess_volume_A3_per_A2": 0.1, "repeat_in_coincidence_cells": 1, "repeat's_area_A2": 41.8, "the_boundary's_plane_is": "a glide plane", "disturbed_atoms_per_nm2": 57.4, "net_bonds_missing_per_nm2": 0.0, "bonds_cut_in_separation_per_nm2": 19.1, "shortest_distances_A": {"bicrystal": {"O–O": 2.49, "O–Zr": 2.03, "Zr–Zr": 3.32}, "bulk": {"O–O": 2.55, "O–Zr": 2.05, "Zr–Zr": 3.35}}, "roomiest_hole's_radius_A": {"bicrystal": 2.11, "bulk": 2.04}}, "r²SCAN_sites": {"about": "The 12 most disturbed of the boundary's unlike sites, and then the bulk's. The bulk's charges and moments are each element's mean.", "columns": ["element", "height_over_the_boundary_A", "in_each_repeat", "bonds", "shortest_bond_A", "mean_bond_A", "voronoi_volume_A3", "bader_charge_e"], "rows": [["O", 0.31, 2, 3, 2.07, 2.1, 13.2, -1.32], ["O", 0.19, 2, 4, 2.2, 2.27, 13.0, -1.37], ["O", 1.52, 2, 3, 2.03, 2.08, 12.7, -1.31], ["O", 1.58, 2, 4, 2.11, 2.16, 11.6, -1.36], ["O", 1.91, 2, 3, 2.06, 2.1, 14.1, -1.32], ["Zr", 0.12, 2, 7, 2.06, 2.19, 9.8, 2.69], ["Zr", 1.75, 2, 7, 2.07, 2.17, 9.4, 2.7], ["Zr", 1.65, 2, 7, 2.03, 2.17, 9.7, 2.68], ["O", 3.16, 2, 3, 2.05, 2.1, 13.6, -1.32], ["O", 1.84, 2, 4, 2.12, 2.27, 13.7, -1.38], ["O", 3.71, 2, 3, 2.06, 2.1, 13.7, -1.32], ["O", 3.19, 2, 4, 2.17, 2.22, 12.4, -1.37], ["Zr", "bulk", null, 7, 2.05, 2.16, 9.4, 2.69], ["O", "bulk", null, 4, 2.15, 2.21, 12.5, -1.34], ["O", "bulk", null, 3, 2.05, 2.09, 13.5, -1.34]]}, "band_edges_eV": {"about": "The bicrystal's levels are of its sampled k-points alone, which can miss their extremes by tenths of an eV, and a level within about 0.05 eV of an edge can't be told from it. The grains' edges are the perfect crystal's, aligned by the potentials at the atoms in their middles, and where the grains differ, the edge nearer to midgap is taken, and their offset alone narrows the cell's gap. A level beyond its edge, or a gap wider than the crystal's, comes from that sampling or the thin grains, and means only that no level was found in the gap there.", "r²SCAN": {"gap": 4.35, "the_perfect_crystal's_gap": 4.15, "highest_filled_level_over_the_valence_edge": -0.03, "lowest_empty_level_over_the_conduction_edge": 0.16}, "HSE06": {"gap": 5.41, "the_perfect_crystal's_gap": 5.24, "highest_filled_level_over_the_valence_edge": -0.04, "lowest_empty_level_over_the_conduction_edge": 0.13}, "PBEsol": {"gap": 3.85, "the_perfect_crystal's_gap": 3.59, "highest_filled_level_over_the_valence_edge": -0.05, "lowest_empty_level_over_the_conduction_edge": 0.22}}, "r²SCAN_other_forms": [{"repeat_in_coincidence_cells": 1, "boundary_energy_J_m2": 0.562, "excess_volume_A3_per_A2": 0.14}], "r²SCAN_structure": {"about": "The relaxed bicrystal, in Cartesian Å. One boundary lies at z = 17.05, and the other at about 0.", "cell": [[5.225, 0.0, 0.0], [0.0, 7.997, 0.0], [0.0, 0.0, 34.095]], "atoms": ["Zr 2.75 4.02 0.12", "O 3.88 2.02 0.19", "O 1.08 5.23 0.31", "O 1.61 2.96 1.52", "O 3.98 7.84 1.58", "Zr 0.20 1.50 1.65", "Zr 5.03 6.01 1.75", "O 1.39 7.75 1.84", "O 3.68 4.44 1.91", "O 1.04 5.05 3.16", "O 3.94 1.89 3.19", "Zr 2.39 3.53 3.39", "Zr 2.83 0.06 3.48", "O 1.27 1.71 3.69", "O 4.23 6.56 3.71", "O 1.64 7.07 4.85", "O 3.90 3.95 4.88", "Zr 0.23 5.60 5.07", "Zr 5.01 2.12 5.18", "O 1.35 3.78 5.37", "O 3.55 0.70 5.40", "O 0.93 1.09 6.56", "O 3.95 6.02 6.58", "Zr 2.39 7.67 6.78", "Zr 2.84 4.19 6.87", "O 1.27 5.84 7.06", "O 4.30 2.79 7.11", "O 1.69 3.15 8.24", "O 3.89 0.10 8.27", "Zr 0.22 1.74 8.48", "Zr 5.00 6.26 8.56", "O 1.34 7.90 8.77", "O 3.53 4.85 8.81", "O 0.92 5.21 9.94", "O 3.95 2.15 9.98", "Zr 2.39 3.80 10.17", "Zr 2.84 0.33 10.27", "O 1.28 1.98 10.47", "O 4.29 6.90 10.49", "O 1.67 7.30 11.65", "O 3.88 4.22 11.68", "Zr 0.22 5.87 11.87", "Zr 5.00 2.39 11.98", "O 1.32 4.05 12.17", "O 3.59 0.93 12.20", "O 1.00 1.43 13.34", "O 3.95 6.28 13.36", "Zr 2.40 7.94 13.57", "Zr 2.83 4.47 13.66", "O 1.28 6.10 13.86", "O 4.19 2.95 13.89", "O 1.54 3.56 15.13", "O 3.83 0.25 15.21", "Zr 0.19 1.99 15.30", "Zr 5.02 6.50 15.40", "O 1.24 0.16 15.47", "O 3.62 5.04 15.53", "O 4.15 2.76 16.74", "O 1.35 5.98 16.86", "Zr 2.48 3.97 16.92", "Zr 2.48 7.97 17.17", "O 1.35 1.98 17.23", "O 4.15 6.76 17.36", "O 3.62 1.04 18.56", "O 1.24 4.15 18.63", "Zr 5.02 2.50 18.70", "Zr 0.19 5.99 18.80", "O 3.83 4.25 18.88", "O 1.54 7.56 18.96", "O 4.19 6.95 20.20", "O 1.28 2.10 20.24", "Zr 2.83 0.47 20.44", "Zr 2.40 3.94 20.52", "O 3.95 2.28 20.73", "O 1.00 5.43 20.75", "O 3.59 4.93 21.89", "O 1.32 0.05 21.92", "Zr 5.00 6.39 22.12", "Zr 0.22 1.88 22.22", "O 3.88 0.22 22.41", "O 1.67 3.30 22.45", "O 4.29 2.91 23.60", "O 1.28 5.97 23.63", "Zr 2.84 4.33 23.83", "Zr 2.39 7.80 23.92", "O 3.95 6.15 24.11", "O 0.92 1.21 24.16", "O 3.53 0.85 25.29", "O 1.34 3.90 25.32", "Zr 5.00 2.26 25.53", "Zr 0.22 5.74 25.61", "O 3.89 4.09 25.82", "O 1.69 7.14 25.85", "O 4.30 6.79 26.98", "O 1.27 1.84 27.03", "Zr 2.84 0.20 27.22", "Zr 2.39 3.67 27.32", "O 3.95 2.02 27.52", "O 0.93 5.09 27.54", "O 3.55 4.70 28.69", "O 1.35 7.78 28.73", "Zr 5.01 6.12 28.92", "Zr 0.23 1.61 29.03", "O 3.90 7.95 29.22", "O 1.64 3.07 29.25", "O 4.23 2.56 30.39", "O 1.27 5.71 30.41", "Zr 2.83 4.06 30.62", "Zr 2.39 7.53 30.70", "O 3.94 5.89 30.91", "O 1.04 1.05 30.94", "O 3.68 0.44 32.18", "O 1.39 3.75 32.26", "Zr 5.03 2.01 32.34", "Zr 0.20 5.50 32.44", "O 3.98 3.84 32.51", "O 1.61 6.96 32.58", "O 1.08 1.23 33.79", "O 3.88 6.02 33.91", "Zr 2.75 0.02 33.97"]}, "notes_on_the_results": {"doubts": ["Few or none of the search's random starts led straight to this form, so a lower one may well exist."]}, "run_times": ["search for the boundary's low forms, on the learned potential NEP89 (in LAMMPS) and the learned potential PET-MAD, 8 runs: 1,222 to 2,009 s each on 16 vCPUs (AMD EPYC, Intel Xeon).", "r²SCAN relaxation of the bulk, in our DFT code (12 atoms): 24 s on 16 vCPUs (AMD EPYC).", "r²SCAN relaxation of one form of the boundary, with single points of it and of the perfect crystal, in our DFT code, 2 runs (108 to 120 atoms): 73 to 79 s each on 16 vCPUs (AMD EPYC).", "choice of the supercell (240 atoms): 2 s on 16 vCPUs (AMD EPYC).", "r²SCAN relaxation of the boundary's supercell, in our DFT code, 2 runs (240 atoms): 23 to 57 s each on 16 vCPUs (AMD EPYC).", "search for the weakest cut, on the learned potential PET-MAD, 2 runs (120 to 240 atoms): 160 to 327 s each on 16 vCPUs (AMD EPYC).", "r²SCAN relaxation and single point of the cleaved cell, in our DFT code (120 atoms): 318 s on 16 vCPUs (AMD EPYC).", "r²SCAN relaxation and single point of the cleaved cell, in our DFT code, 5 runs (60 to 480 atoms): 13 to 91 s each on one H100.", "r²SCAN single points of the bicrystal and the perfect crystal, in our DFT code, 2 runs (108 to 120 atoms): 183 to 207 s each on 16 vCPUs (AMD EPYC).", "HSE06 relaxation of the bulk, in our DFT code (12 atoms): 101 s on 16 vCPUs (AMD EPYC).", "HSE06 single points of the bicrystal and the perfect crystal, in our DFT code (120 atoms): 68 s on one H200.", "HSE06 single point of the cleaved cell, in our DFT code (240 atoms): 132 s on one H100.", "PBEsol relaxation of the bulk, in our DFT code (12 atoms): 20 s on 16 vCPUs (AMD EPYC).", "PBEsol single points of the bicrystal and the perfect crystal, in our DFT code (120 atoms): 95 s on 16 vCPUs (AMD EPYC).", "PBEsol single point of the cleaved cell, in our DFT code (240 atoms): 20 s on one H100.", "search for the perfect crystal's weakest flat cut, on the learned potential PET-MAD (60 atoms): 91 s on 8 vCPUs (AMD EPYC).", "search for the weakest cut, on the learned potential PET-MAD (480 atoms): 696 s on 32 vCPUs (Intel Xeon)."]}